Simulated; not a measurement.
{"series": "H2O2* + Cl* → OOH* + HCl* on Rh(111)", "what_changes": "the layer that covers the face", "about": "These values are gathered from the members' own records, and the series may have further members that aren't given here. A pair of members is compared in the methods that have both. The methods disagree on it if two put it in opposite orders, each by more than any stated margin, and it's otherwise too close to tell if one is within that margin. Signs are counted likewise. A percentage is null where the mean size is within the margin. Agreement between methods doesn't show that they're right.", "quantities": [{"quantity": "the top above the reactants, in eV", "methods_and_checks": ["Plane-wave PAW DFT. rev-vdW-DF2 made the structures and vibrations, from starts that learned potentials proposed, and r²SCAN+rVV10, optB88-vdW and RPBE are single points on those structures. optB88-vdW is close kin to rev-vdW-DF2, so their agreement shows little. RPBE has no dispersion, so it binds large fragments too weakly, to the slab and to each other. A star marks what is adsorbed. Energies are electronic, with no zero-point energy unless they say so. PET-MAD ran with D3 dispersion. A covered cell keeps its whole layer, and no barrier to getting through that is counted. Against 15 barriers of small molecules on Ru, Rh, Ir and NiAl, derived from measurements (three are those of functionals that match molecular beams, one of them RPBE), the mean absolute error was 0.41 eV (46% of the mean size) in rev-vdW-DF2, 0.50 (55%) in r²SCAN+rVV10, 0.35 (39%) in optB88-vdW and 0.16 (18%) in RPBE. On average rev-vdW-DF2 put the 7 from the gas 0.56 eV (77%) too low, the 5 splittings on the surface 0.29 eV (31%) too low and the 3 recombinations 0.28 eV (22%) too high. In rev-vdW-DF2, 29 differences between them of over 0.2 eV (0.87 on average) were 58% off, and 86% had the right sign. So rev-vdW-DF2 missed our pass mark (0.2 eV and 25%, with differences under 50% off and 85% right in sign). RPBE met it. Trends between faces are barely tested. No measured case had a halogen, a precursor or a large ligand, or was on Mo or a silicide. That check is of clean faces. Among spectators only two values were checked, water's binding among O on Ru and CO's barrier to burning among O on Rh (with 0.44 of a layer, against the measured 0.5), and the mean absolute error was 0.18 eV (20% of the mean size) in rev-vdW-DF2, 0.33 (37%) in r²SCAN+rVV10, 0.18 (21%) in optB88-vdW and 0.27 (30%) in RPBE. These are too few for a pass."], "members": [{"member": "none", "note": "On the lowest proposed path DFT couldn't converge this step's saddle, so the barrier is only an estimate, which may be too high or too low.", "rev-vdW-DF2": 1.2, "r²SCAN+rVV10": 1.29, "optB88-vdW": 1.13, "RPBE": 1.19}, {"member": "Cl*, 6 in the cell, or 6.0 a nm²", "note": "On the lowest proposed path DFT couldn't converge this step's saddle, so the barrier is only an estimate, which may be too high or too low. Its own record lists doubts.", "rev-vdW-DF2": 0.89, "r²SCAN+rVV10": 0.99, "optB88-vdW": 0.88, "RPBE": 1.13}], "agreement": {"margin": 0.05, "all methods but RPBE": {"on_each_member's_sign": {"agree": 2, "disagree": 0}, "on_each_pair's_order": {"agree": 1, "disagree": 0}}, "all methods": {"on_each_member's_sign": {"agree": 2, "disagree": 0}, "on_each_pair's_order": {"agree": 1, "disagree": 0}}, "r²SCAN+rVV10 against rev-vdW-DF2": {"on_each_member's_sign": {"agree": 2, "disagree": 0}, "on_each_pair's_order": {"agree": 1, "disagree": 0}, "mean_difference": 0.095, "mean_absolute_difference_as_percent_of_the_mean_size": 9.1, "mean_absolute_difference_in_changes_between_members_as_percent_of_their_mean_size": 3.2}, "optB88-vdW against rev-vdW-DF2": {"on_each_member's_sign": {"agree": 2, "disagree": 0}, "on_each_pair's_order": {"agree": 1, "disagree": 0}, "mean_difference": -0.04, "mean_absolute_difference_as_percent_of_the_mean_size": 3.8, "mean_absolute_difference_in_changes_between_members_as_percent_of_their_mean_size": 19.4}, "RPBE against rev-vdW-DF2": {"on_each_member's_sign": {"agree": 2, "disagree": 0}, "on_each_pair's_order": {"agree": 1, "disagree": 0}, "mean_difference": 0.115, "mean_absolute_difference_as_percent_of_the_mean_size": 12.0, "mean_absolute_difference_in_changes_between_members_as_percent_of_their_mean_size": 80.6}}}]}